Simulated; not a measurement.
{"formula": "VAl10", "space_group": "Fd-3m", "property": "vacancy", "of": {"defect": "Al vacancy", "site": ["Al", "16d", 0.5, 0.5, 0.5], "charge": 0}, "method": {"name": "r²SCAN supercell, relaxed in a fixed cell", "program": "dft", "known_error": "In 25 pure metals the vacancy's energy was 0.3 eV from the measured one on average and up to 1.1 eV off; no alloy or metallic compound was checked, and of magnetic compounds only two oxides, whose O vacancies were 0.3 and 0.9 eV too high."}, "notes": ["It is in a supercell of 88 atoms that repeats every 10.1 Å.", "An element's sites are numbered in the order in which the structure lists them."], "caution": "Some of these results are doubtful; see the notes after them.", "structure": {"origin_choice": 2, "cell": {"a": 14.339}, "sites": [["V", "16c", 0, 0, 0], ["Al", "16d", 0.5, 0.5, 0.5], ["Al", "48f", 0.2649, 0.125, 0.125], ["Al", "96g", 0.0597, 0.0597, 0.8233]], "relaxed_in": "r²SCAN", "starting_structure": "a calculated one from the Materials Project"}, "values": {"formation_energy_with_its_atom_put_in_its_element_eV": 0.84, "the_same_with_no_atom_moved_eV": 0.89, "element_as": "fcc Al (space group Fm-3m)", "change_of_net_moment_muB": 0.0}, "ground_state": {"method": "r²SCAN", "program": "dft", "energy_above_hull_meV_per_atom": 25, "magnetic_order": "none"}, "notes_on_the_results": {"notes": ["Of the sites that DFT relaxed, the cheapest is Al1.", "Relaxing moves the nearest atoms: 12 Al by under 0.01 Å on average.", "A learned potential (PET-OMat) gave DFT its first guesses, and found no other low minimum by pushing the atoms around this vacancy. Also relaxed: Al3, 0.04 eV higher (its largest move is Al's 0.16 Å); Al2, 0.42 eV higher (its largest move is Al's 0.14 Å).", "The crystal lies above a mixture that has elemental Al, so Al's chemical potential in it may be above the element's, which would raise the energy by as much."]}, "run_times": {"this_property": ["The learned potential PET-OMat, relaxations of a supercell with a vacancy (87 atoms, 3 defect positions): 74 s on 16 vCPUs (AMD EPYC).", "r²SCAN relaxation in a fixed cell, 4 runs (18 k-points): from 28 s (87 atoms, 4 steps) to 53 s (87 atoms, 5 steps) on 16 vCPUs (AMD EPYC), summing to 2.6 min.", "r²SCAN single point, 12 runs: from 17 s (44 atoms, 192 k-points) to 2.0 min (87 atoms, 96 k-points) on 16 vCPUs (AMD EPYC), summing to 12 min.", "r²SCAN single point (44 atoms, 36 k-points): 20 s on 4 vCPUs (AMD EPYC).", "Together these used 4.2 vCPU-hours.", "Its runs, timed or not, include those on the perfect crystal, but not any shared ones behind its element's energy."]}}